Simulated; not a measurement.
{"formula": "C8H14ClNO", "space_group": "P2_1", "property": "band gap", "method": {"name": "HSE06, without phonons or spin–orbit coupling, but for the values that name the coupling", "program": "dft", "known_error": "In our tests on crystals of molecules or rare-gas atoms, HSE06's gap was 2 to 4.6 eV narrower than our G₀W₀'s and 3.8 narrower than one measured band gap, though 0.3 above one edge of absorption."}, "values": {"band_gap_eV": 5.06, "gap_type": "direct", "valence_top_at": "Γ", "conduction_bottom_at": "Γ", "least_direct_gap_eV": 5.06, "band_gap_with_spin_orbit_eV": 5.06}, "structure": {"cell": {"a": 7.409, "b": 7.228, "c": 8.697, "beta": 105.99}, "sites": [["C", "2a", 0.0531, 0, 0.3439], ["C", "2a", 0.0531, 0.5128, 0.4037], ["C", "2a", 0.094, 0.5281, 0.5697], ["C", "2a", 0.1889, 0.5423, 0.324], ["C", "2a", 0.2786, 0.5734, 0.6504], ["C", "2a", 0.3724, 0.5903, 0.4066], ["C", "2a", 0.416, 0.6053, 0.5726], ["C", "2a", 0.4839, 0.1238, 0.6824], ["H", "2a", -0.0059, 0.4061, 0.7577], ["H", "2a", 0.0891, 0.9783, 0.6642], ["H", "2a", 0.0216, 0.7909, 0.9774], ["H", "2a", 0.091, 0.1313, 0.2981], ["H", "2a", 0.1795, 0.9404, 0.4237], ["H", "2a", 0.1746, 0.9434, 0.9837], ["H", "2a", 0.1524, 0.531, 0.1949], ["H", "2a", 0.2494, 0.6777, 0.8698], ["H", "2a", 0.3139, 0.4561, 0.8755], ["H", "2a", 0.3571, 0.1881, 0.607], ["H", "2a", 0.4443, -0.0062, 0.7291], ["H", "2a", 0.4699, 0.6231, 0.8708], ["H", "2a", 0.4429, 0.1421, 0.3581], ["H", "2a", 0.4583, 0.7126, 0.214], ["O", "2a", 0.1519, 0.8099, 0.9771], ["N", "2a", 0.3308, 0.5832, 0.8246], ["Cl", "2a", 0.2594, 0.2258, 0.0092]], "relaxed_in": "r²SCAN+rVV10", "starting_structure": "a measured one from the Crystallography Open Database"}, "ground_state": {"method": "r²SCAN+rVV10", "program": "dft", "energy_above_hull_meV_per_atom": 94, "band_gap_eV": 4.3, "magnetic_order": "none"}, "notes_on_the_results": {"notes": ["Spin–orbit coupling doesn't change the gap in r²SCAN on this structure, and so is taken not to change HSE06's.", "The remaining notes are on the crystal's structure and ground state.", "Its volume ends 9% smaller than in the measured structure from which it began. The calculation leaves out thermal and zero-point expansion."]}, "run_times": {"this_property": ["HSE06 single point with band energies (50 atoms, 18 k-points, bands at 8 k-points): 38 s on 16 vCPUs (AMD EPYC).", "r²SCAN single point, 2 runs (50 atoms): 8 s (24 k-points) and 19 s (90 k-points) on 16 vCPUs (AMD EPYC).", "r²SCAN single point with band energies, 3 runs (50 atoms, 24 k-points): from 12 s (bands at 10 k-points) to 17 s (bands at 74 k-points) on 16 vCPUs (AMD EPYC), summing to 42 s.", "r²SCAN+SOC single point with band energies (50 atoms, 24 k-points, with a search for the band edges over many further k-points): 2.4 min on 16 vCPUs (AMD EPYC).", "Together these used 66 vCPU-minutes.", "Of these, the runs added for a study of the band edges with spin–orbit coupling (methods run: r²SCAN, r²SCAN+SOC) used 56 vCPU-minutes.", "A calculation may also rest on runs that weren't added for it."]}}